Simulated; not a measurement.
{"formula": "La2NiSb", "space_group": "Pnma", "property": "surface energy and work function", "of": {"face": "(1 0 0)", "termination": "Sb, with La at 0.39 Å and Ni at 2.18 Å beneath it as cut"}, "method": {"name": "r²SCAN+rVV10 on a slab", "program": "dft", "known_error": "In our r²SCAN tests on four faces of Fe and Ni, work functions were 0.25 to 1.0 eV too low, and Fe's mean surface energy matched measurement; other magnets' are untested."}, "notes": ["The slab was started in the crystal's magnetic order, and no other was tried at the face.", "The surface stress is rough: in our test on one face of a metal, it went from 0.8 to 1.9 N/m with the mesh and the thickness.", "The cut isn't flat, but goes round some atoms.", "The cut breaks 18.7 La–Sb (3.32 to 3.56 Å) and 7.5 La–La (4.01 Å) bonds per nm², for the two new faces together.", "The slab is bare and stoichiometric. A learned potential (PET-OMat) chose its cut and starting positions, from which r²SCAN+rVV10 relaxed it. A reconstruction may have been missed, and no other thickness was tried.", "The values leave out spin–orbit coupling."], "caution": "The crystal's structure or ground state is in some doubt; see the notes after the results.", "values": {"surface_energy_J_per_m2": 1.16, "work_function_eV": 3.52, "tensile_surface_stress_averaged_over_directions_N_per_m": 0.6, "outer_atoms_move_out_from_slab_middle_A": {"Sb": -0.03}}, "structure": {"cell": {"a": 8.237, "b": 4.566, "c": 11.732}, "sites": [["La", "4c", 0.0377, 0.25, 0.1996], ["La", "4c", 0.2813, 0.25, 0.9504], ["Ni", "4c", 0.4366, 0.25, 0.5197], ["Sb", "4c", 0.1719, 0.25, 0.6572]], "relaxed_in": "r²SCAN+rVV10", "starting_structure": "a calculated one from the Open Quantum Materials Database", "slab": {"atoms": 32, "thickness_A": 16.5, "surface_cell": {"a": 4.57, "b": 11.73, "gamma": 90.0}}}, "ground_state": {"method": "r²SCAN+rVV10", "program": "dft", "energy_above_hull_meV_per_atom": 0, "magnetic_order": "antiferromagnetic"}, "notes_on_the_results": {"notes": ["Another cut of this face gives 1.04 J/m², as the mean of its two sides.", "The remaining notes are on the crystal's structure and ground state.", "Only some starts reach its moments, and DFT often gives such a metal moments that the real one lacks, so this one's may not be real."]}, "run_times": {"this_property": ["The learned potential PET-OMat, first guess at the structure, which DFT may not use (16 atoms): 8 s on 4 vCPUs (AMD EPYC).", "The learned potential PET-OMat, screening and relaxations of candidate slabs, 3 runs (at most 96 atoms): from 36 s (1 face) to 4.5 min (15 faces) on 16 vCPUs, summing to 6.2 min.", "r²SCAN+rVV10 relaxation in a fixed cell, 4 runs (spin-polarised, cell with vacuum): from 2.2 min (16 atoms, 40 k-points, 5 steps) to 8.3 min (32 atoms, 24 k-points, 6 steps) on 16 vCPUs (AMD EPYC), summing to 21 min.", "r²SCAN+rVV10 single point, 7 runs (spin-polarised): from 2.2 min (16 atoms, 84 k-points, cell with vacuum) to 10 min (32 atoms, 48 k-points, cell with vacuum) on 16 vCPUs (AMD EPYC), summing to 33 min.", "Together these used 16 vCPU-hours.", "These runs were for 4 cuts of its faces together."]}}